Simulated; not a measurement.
{"formula": "CsK4Cl5", "space_group": "Immm", "property": "refractive index and optical absorption", "method": {"name": "r²SCAN+rVV10 by independent particles, moved to HSE06's gap, without excitons, local fields, phonons or spin–orbit coupling", "program": "dft", "known_error": "In our tests on 54 crystals with direct gaps over 1.2 eV, it missed the refractive index measured below the gap by 3% on average, while Abbe numbers were about a quarter too high, and absorption near the edge was often only half the measured."}, "notes": ["The onsets rest on HSE06's gap, which is too narrow in such halides, and leave out excitons, which lower a real edge and so take back part of that error. In our tests on five, that gap lay from 1.5 eV under the measured edge of absorption to 0.3 above it.", "The remaining notes are on the crystal's structure and ground state.", "The gap of a halide in r²SCAN+rVV10 is typically 25 to 35% too narrow, by our tests."], "structure": {"cell": {"a": 4.476, "b": 6.444, "c": 22.667}, "sites": [["Cs", "2a", 0, 0, 0], ["K", "4i", 0, 0, 0.2058], ["K", "4i", 0, 0, 0.3977], ["Cl", "2d", 0.5, 0, 0.5], ["Cl", "4j", 0.5, 0, 0.1124], ["Cl", "4j", 0.5, 0, 0.3022]], "relaxed_in": "r²SCAN+rVV10", "starting_structure": "a calculated one from the Alexandria database"}, "values": {"refractive_index_at_long_wavelengths": 1.55, "electronic_permittivity": 2.41, "refractive_index_at_589_nm": 1.57, "birefringence_at_long_wavelengths": 0.003, "birefringence_at_589_nm": 0.003, "abbe_number": 50, "onset_of_direct_absorption_at_1_per_μm_eV": 6.43, "onset_above_band_gap_eV": 0.13, "onset_of_direct_absorption_at_10_per_μm_eV": 7.2, "direct_absorption_at_589_nm_per_μm": 0, "efficiency_of_an_ideal_solar_cell_0.5_μm_thick_by_direct_absorption_percent": 0.0}, "ground_state": {"method": "r²SCAN+rVV10", "program": "dft", "energy_above_hull_meV_per_atom": 27, "magnetic_order": "none"}, "notes_on_the_results": {"notes": ["Every transition is moved up by 0.80 eV, which makes the least direct gap 6.34 eV, as in HSE06. The band gap in HSE06 is 6.30 eV, and without phonons nothing is absorbed between the two.", "The transition across r²SCAN+rVV10's least direct gap, at Γ, is weak: its Kane energy 2|p|²/m is 0.67 eV, as a mean over polarisations (0.00 along a, 2.0 along b and 0.00 along c). The first transition at that point whose mean Kane energy is 1 eV or more lies 0.09 eV higher.", "The polarisations' onsets lie close together: their spread, from where one reaches 1 per μm to where all do, is 0.01 eV.", "Up to 13 eV, the mean ε₂, smoothed by 0.1 eV, has peaks of 3.4 at 9.2 eV, 2.3 at 10.7 eV and 3.6 at 11.6 eV."]}, "run_times": {"this_property": ["HSE06 single point with band energies (10 atoms, 15 k-points, bands at 5 k-points): 12 s on 16 vCPUs (Intel Xeon).", "r²SCAN+rVV10 single point with independent-particle optics (10 atoms, 64 k-points, 102 bands, k·p interpolation between the k-points): 74 s on 4 vCPUs (Intel Xeon).", "r²SCAN+rVV10 single point with independent-particle optics (10 atoms, 64 k-points, 1 k-point for the optics, 35 empty bands): 40 s on 4 vCPUs (Intel Xeon).", "Together these used 11 vCPU-minutes."]}}